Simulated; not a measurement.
{"formula": "LaAl3(BO3)4", "space_group": "R32", "property": "electric field gradients and quadrupole couplings", "method": {"name": "r²SCAN", "program": "dft", "known_error": "In our tests on 74 crystals, 83 quadrupole couplings of various elements lay typically 10% from the measured ones, and within 25% four times in five, though small ones can be far off."}, "notes": ["The gradients are for atoms at rest. Vzz is the tensor's principal value of largest size. A coupling is the size of eQVzz/h, for the isotope's tabulated quadrupole moment Q (Stone, IAEA, INDC(NDS)-0833, 2021). A site's number counts its element's sites in the structure's order.", "The remaining notes are on the crystal's structure and ground state.", "The gap in r²SCAN is typically 20 to 30% too narrow, by our tests."], "caution": "Some of these results are doubtful; see the notes after them.", "values": {"sites": {"La": {"Vzz_1e21_V_per_m2": -8.35, "asymmetry": 0.0, "isotope": "139La", "quadrupole_coupling_size_MHz": 41.6, "highest_NQR_line_MHz": 8.91}, "Al": {"Vzz_1e21_V_per_m2": 0.44, "asymmetry": 0.21, "Vzz_axis": "at 75° to its shortest bond (to O)", "isotope": "27Al", "quadrupole_coupling_size_MHz": 1.56, "highest_NQR_line_MHz": 0.463}, "B1": {"Vzz_1e21_V_per_m2": 2.95, "asymmetry": 0.0, "isotope": "11B", "quadrupole_coupling_size_MHz": 2.89, "highest_NQR_line_MHz": 1.45}, "B2": {"Vzz_1e21_V_per_m2": 2.74, "asymmetry": 0.12, "isotope": "11B", "quadrupole_coupling_size_MHz": 2.69, "highest_NQR_line_MHz": 1.35}, "O1": {"Vzz_1e21_V_per_m2": -5.94, "asymmetry": 0.98, "isotope": "17O", "quadrupole_coupling_size_MHz": 3.68, "highest_NQR_line_MHz": 0.976}, "O2": {"Vzz_1e21_V_per_m2": -8.93, "asymmetry": 0.64, "isotope": "17O", "quadrupole_coupling_size_MHz": 5.53, "highest_NQR_line_MHz": 1.55}, "O3": {"Vzz_1e21_V_per_m2": 6.75, "asymmetry": 0.95, "isotope": "17O", "quadrupole_coupling_size_MHz": 4.18, "highest_NQR_line_MHz": 1.11}}}, "structure": {"cell": {"a": 9.366, "c": 7.357}, "sites": [["La", "3a", 0, 0, 0], ["Al", "9d", 0.5567, 0, 0], ["B", "3b", 0, 0, 0.5], ["B", "9e", 0.4402, 0, 0.5], ["O", "9e", 0.589, 0, 0.5], ["O", "9e", 0.8514, 0, 0.5], ["O", "18f", 0.0345, 0.2225, 0.195]], "relaxed_in": "r²SCAN", "starting_structure": "a calculated one from the Alexandria database"}, "ground_state": {"method": "r²SCAN", "program": "dft", "energy_above_hull_meV_per_atom": 0, "magnetic_order": "none"}, "notes_on_the_results": {"notes": ["By Löwdin's projections, Al's p orbital along the axis of Vzz holds 0.40 electrons, and the two across it 0.41 each on average. These counts move charge from anions to cations, so they compare only between sites with like neighbours, and to about 0.03 electron. In our tests an imbalance of under 0.2 electron followed the gradient poorly.", "Where the asymmetry is near 1, Vzz's sign and axis say little."]}, "run_times": {"this_property": ["r²SCAN single point with electric field gradients (20 atoms, 208 k-points): 17 s on 4 vCPUs (AMD EPYC).", "r²SCAN single point (20 atoms, 208 k-points): 21 s on 4 vCPUs (AMD EPYC).", "Together these used 2.5 vCPU-minutes."]}}